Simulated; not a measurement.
{"formula": "BeS", "space_group": "P6_3mc", "property": "band gap under pressure", "method": {"name": "r²SCAN, from cells of slightly less and more volume with the shape and atoms relaxed, at 0 K", "program": "dft", "known_error": "In our tests of r²SCAN on nine mostly stiff crystals without moments, the gap's dE/d ln V was on average 1.0 eV from the measured one and its dE/dP 7 meV per GPa, though a soft crystal's error per GPa can be many times that."}, "notes": ["The remaining notes are on the crystal's structure and ground state.", "The gap in r²SCAN is typically 20 to 30% too narrow, by our tests."], "caution": "Some of these results are doubtful; see the notes after them.", "structure": {"cell": {"a": 3.434, "c": 5.661}, "sites": [["Be", "2b", "1/3", "2/3", 0], ["S", "2b", "1/3", "2/3", 0.374]], "relaxed_in": "r²SCAN", "starting_structure": "a calculated one from the Alexandria database"}, "values": {"gap_slope_with_pressure_meV_per_GPa": -38.0, "gap_slope_with_log_volume_eV": 3.69, "least_direct_gap_slope_with_log_volume_eV": -0.26, "hydrostatic_bulk_modulus_GPa": 97.1}, "measured": ["Measured on BeS (F-43m): bulk modulus 105 GPa."], "ground_state": {"method": "r²SCAN", "program": "dft", "energy_above_hull_meV_per_atom": 8, "band_gap_eV": 4.09, "magnetic_order": "none"}, "notes_on_the_results": {"notes": ["With 2% less and more volume (steps of 0.02 in ln V), and the shape and atoms relaxed, the pressure changes by +2.02 and −1.87 GPa, which is a bulk modulus of 97.1 GPa. Each 1% of volume changes a by 0.34% and c by 0.32%.", "The r²SCAN gap changes by −75 meV when squeezed and by +72 meV when stretched, so dE/d ln V is 3.69 eV and dE/dP is −38.0 meV per GPa.", "The least direct gap changes by +4 meV when squeezed and by −6 meV when stretched, so its dE/d ln V is −0.26 eV and its dE/dP is 2.6 meV per GPa.", "A slope of under 1 eV in the volume is within the method's error, so even its sign is unsure.", "The remaining notes are on the crystal's structure and ground state.", "The crystal lies 8 meV per atom above another structure of this formula, a measured one (COD 9008836) in space group F-43m."]}, "run_times": {"this_property": ["r²SCAN relaxation in a fixed cell, 5 runs (4 atoms, 847 k-points): from 5 s (1 step) to 8 s (3 steps) on 4 vCPUs (AMD EPYC), summing to 32 s.", "r²SCAN single point with band energies, 3 runs (4 atoms, 196 k-points, bands at 58 k-points): 4 to 5 s each on 4 vCPUs (AMD EPYC), summing to 14 s.", "Together these used 3.1 vCPU-minutes."]}}